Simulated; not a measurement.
{"formula": "InGa7N8", "space_group": "Cm", "property": "point defect", "of": {"defect": "C on N's site", "site": ["N", "2a", 0.69, 0, 0.0039]}, "method": {"name": "r²SCAN supercell at one k-point, searched from several starting structures in PBEsol, corrected for its size, and set against HSE06's band edges", "program": "VASP 6.6.1, with our DFT code for the band edges and the permittivity, and pydefect 0.10.1 for the correction", "known_error": "Twenty-four acceptors' levels were 0.26 eV from measured ones on average, and mostly too deep, and localised holes were up to 0.8 eV too deep; formation energies were 0.5 eV off for Schottky and Frenkel pairs, nearly all in halides, and a like calculation of neutral oxygen vacancies was 0.8 eV off."}, "notes": ["The remaining notes are on the crystal's structure and ground state.", "The gap in r²SCAN is typically 20 to 30% too narrow, by our tests."], "caution": "Some of these results are doubtful; see the notes after them.", "structure": {"cell": {"a": 10.509, "b": 6.455, "c": 7.669, "beta": 133.15}, "sites": [["In", "2a", 0, 0, 0], ["Ga", "2a", 0.0865, 0, 0.6668], ["Ga", "2a", 0.501, 0, 0.0054], ["Ga", "2a", 0.578, 0, 0.6665], ["Ga", "4b", 0.2498, 0.2524, 0.5026], ["Ga", "4b", 0.3363, 0.2496, 0.1729], ["N", "2a", 0.2018, 0, 0.0009], ["N", "2a", 0.2747, 0, 0.6686], ["N", "2a", 0.69, 0, 0.0039], ["N", "2a", 0.7544, 0, 0.6489], ["N", "4b", 0.0246, 0.2636, 0.1807], ["N", "4b", 0.4376, 0.2522, 0.5038]], "relaxed_in": "r²SCAN", "starting_structure": "an ordered model of a disordered alloy, made by putting other elements into a structure from the Materials Project or the Crystallography Open Database and relaxing it with the learned potential PET-OMat"}, "values": {"host_band_gap_eV": 2.69, "stable_charges": [0, -1], "further_charges_may_be_stable": true, "transition_levels": [{"charges": "0/-1", "above_valence_band_eV": 0.75, "below_conduction_band_eV": 1.94}], "formation_energy_with_fermi_level_at_valence_band_top_eV": {"0": 3.56, "-1": 4.31}, "formation_energy_with_fermi_level_in_mid_gap_eV": 2.96, "growth_for_these_energies": {"chemical_potentials_from_elements_at_0_K_eV": {"C": 0.0, "N": -0.2}, "in_equilibrium_with": ["the phases into which the crystal would decompose, in its place", "elemental C", "elemental In", "solid GaN from the Materials Project"]}, "unpaired_electrons": {"0": 1, "-1": 0}}, "ground_state": {"method": "r²SCAN", "program": "our DFT code", "energy_above_hull_meV_per_atom": 30, "magnetic_order": "none"}, "notes_on_the_results": {"notes": ["Charges from +1 to −1 were calculated, in a supercell of 64 atoms whose images lie 10.0 Å apart. There, at one mean-value k-point, away from Γ, VASP relaxed nine defect structures with PBEsol, and then, with r²SCAN, the best at each charge that the defect held. A relaxation stops, often at its first step in the second functional, once it is predicted to gain under 4 meV more in the first or 8 meV in the second, and that gain is counted. One that runs out of steps may have up to 50 meV left. The size correction (after Kumagai and Oba) uses a static permittivity of 10.0 to 11.0 by axis. Of three sites it is on the one that is lowest at a charge of −1, by 0.07 and 0.10 eV in PBEsol. Its other charges were started only there, and on another site its levels may differ. Of the six sites that N has, only three were calculated.", "Aligned by the mean electrostatic potential, HSE06's valence-band top lies 0.55 eV below r²SCAN's, and its conduction-band bottom 0.28 eV above r²SCAN's, whose gap is 1.87 eV with the supercell's settings. Unless it is said below, a deep level stays put while those edges move, so its depth changes by that edge's shift.", "At the level (0/−1) the hole is localised on and around one C (one with 4 Ga neighbours), though it is at the point of spreading. Its energy is taken from the orbital that it empties, in the distorted cell with that orbital filled, since r²SCAN would spread it out, and moves with the valence-band top from r²SCAN to HSE06. In our tests holes that spread this far over their neighbours came out 0.2 to 0.3 eV too deep in a cell of the usual size. It isn't known whether the defect can turn positive, since no starting structure put a second hole into the first one's distortion.", "At a charge of −1, it has 4 Ga at 1.97 Å, where N had 4 Ga at 1.98 Å. At a charge of 0 the defect has the localised hole. 24% of its orbital is on one C, with 11% on one Ga nearby. The C's 4 bonds to Ga, of 1.97 Å, lengthen by between 0.01 and 0.08 Å.", "By these energies the crystal can't form from N₂ at 1000 K and 1 bar (−1.03 eV for N), so, of the growths that its competing phases allow, the one that needs the least of that gas is taken, whether or not it is the best. These energies put the crystal 30 meV per atom above its competing phases of other formulas, which is within the functional's error, so it is taken as level with them, which narrows the chemical potentials' range or fixes them.", "The following capture's numbers are only for information, and aren't settled, since the carrier is loosely trapped, and in GaN such a one's emission came out 0.8 eV too low. At a charge of 0 the defect can capture an electron from the conduction-band bottom, which frees 1.94 eV. The atoms then move, by 1.2 amu^½ Å in mass-weighted distance, and give 0.39 eV to phonons, so the emission peaks at 1.55 eV. Of that relaxation, 0.16 eV is the correction for the cell's size, mostly for the ions' polarisation beyond it. The motion and its forces are only those within the cell. By the forces that set off that motion, the phonons' mean energy is 61 meV, and so the Huang–Rhys factor is 6.4. That makes the band 0.37 eV wide at half its height in the cold, and 0.40 eV at 300 K. The two states' parabolas cross 1.5 eV up, which is the classical barrier to capture without light. Any error in HSE06's gap passes into these energies.", "Only the nearest neighbours are listed, so longer bonds may be left out. HSE06 often makes so wide a gap too narrow, by a few tenths of an eV or, in the widest, by over 2 eV, so levels may lie further from one edge or both than is given, and one just inside the true gap may be missed. The edges' error also passes into the formation energies of charged states, and of those with a shallow or localised carrier."]}, "run_times": {"this_property": ["Our DFT code, r²SCAN single point (16 atoms, 45 k-points): 10 s on 4 vCPUs (AMD EPYC).", "Our DFT code, HSE06 single point (16 atoms, 45 k-points): 62 s on 16 vCPUs (AMD EPYC).", "Our DFT code, r²SCAN single point with band energies (16 atoms, 100 k-points, bands at 4 k-points): 15 s on 4 vCPUs (AMD EPYC).", "Our DFT code, r²SCAN DFPT Γ-point phonons, permittivity and Born charges with their ground state (16 atoms, 96 k-points, 336-point k-mesh for the density and further k-points of its own for the field's response): 2.1 min on 16 vCPUs (AMD EPYC).", "pydefect, finite-size charge corrections, 14 runs: 2 s each on 4 vCPUs, summing to 28 s.", "Its runs, timed or not, include those on the perfect crystal, and any on an element, but not those behind its hull of competing phases."]}}